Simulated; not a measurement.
{"formula": "C14H11N3O2", "space_group": "P-1", "property": "band gap under pressure", "method": {"name": "r²SCAN+rVV10, from cells of slightly less and more volume with the shape and atoms relaxed, at 0 K", "program": "dft", "known_error": "In our tests of r²SCAN on nine mostly stiff crystals without moments, the gap's dE/d ln V was on average 1.0 eV from the measured one and its dE/dP 7 meV per GPa, though a soft crystal's error per GPa can be many times that."}, "notes": ["Its molecules, chains or layers are only weakly bound to one another, so the modulus, and any slope per GPa, is rough.", "The remaining notes are on the crystal's structure and ground state.", "In a crystal of molecules, the gap in r²SCAN+rVV10 was typically 35 to 45% narrower than by G₀W₀ in our tests."], "caution": "Some of these results are doubtful; see the notes after them.", "structure": {"cell": {"a": 7.716, "b": 8.264, "c": 9.827, "alpha": 84.89, "beta": 82.41, "gamma": 71.36}, "sites": [["C", "2i", 0.0231, 0.3999, 0.1739], ["C", "2i", 0.0515, 0.2881, 0.0694], ["C", "2i", 0.0904, 0.7687, 0.9576], ["C", "2i", 0.0998, 0.7669, 0.3945], ["C", "2i", 0.1177, 0.9195, 0.3322], ["C", "2i", 0.1472, 0.5427, 0.7489], ["C", "2i", 0.2514, 0.6201, 0.3774], ["C", "2i", 0.2609, 0.708, 0.8817], ["C", "2i", 0.282, 0.9263, 0.255], ["C", "2i", 0.2928, 0.5945, 0.777], ["C", "2i", 0.4148, 0.6295, 0.2984], ["C", "2i", 0.4341, 0.781, 0.2365], ["C", "2i", 0.4399, 0.3646, 0.3805], ["C", "2i", 0.4755, 0.82, 0.5875], ["H", "2i", 0.0262, 0.2402, 0.5451], ["H", "2i", 0.0031, 0.0365, 0.3434], ["H", "2i", 0.0734, 0.8552, 0.0385], ["H", "2i", 0.135, 0.4417, 0.1966], ["H", "2i", 0.1849, 0.2443, 0.0102], ["H", "2i", 0.1681, 0.4618, 0.6631], ["H", "2i", 0.291, 0.047, 0.2073], ["H", "2i", 0.3392, 0.8468, 0.5539], ["H", "2i", 0.4626, 0.8982, 0.6746], ["H", "2i", 0.4353, 0.142, 0.4953], ["H", "2i", 0.4403, 0.2125, 0.8243], ["O", "2i", 0.3679, 0.9206, 0.9357], ["O", "2i", 0.4396, 0.336, 0.0777], ["N", "2i", 0.2726, 0.4539, 0.4275], ["N", "2i", 0.4073, 0.7683, 0.9152], ["N", "2i", 0.4662, 0.5365, 0.6985]], "relaxed_in": "r²SCAN+rVV10", "starting_structure": "a measured one from the Crystallography Open Database"}, "values": {"gap_slope_with_pressure_meV_per_GPa": -50.4, "gap_slope_with_log_volume_eV": 0.52, "least_direct_gap_slope_with_log_volume_eV": 0.22, "hydrostatic_bulk_modulus_GPa": 10.3}, "ground_state": {"method": "r²SCAN+rVV10", "program": "dft", "energy_above_hull_meV_per_atom": 316, "band_gap_eV": 2.11, "magnetic_order": "none"}, "notes_on_the_results": {"notes": ["With 2% less and more volume (steps of 0.02 in ln V), and the shape and atoms relaxed, the pressure changes by +0.22 and −0.19 GPa, which is a bulk modulus of 10.3 GPa. Each 1% of volume changes a by 0.23%, b by 0.29% and c by 0.44%, and the angles too.", "The r²SCAN+rVV10 gap changes by −11 meV when squeezed and by +10 meV when stretched, so dE/d ln V is 0.52 eV and dE/dP is −50.4 meV per GPa.", "The least direct gap changes by −5 meV when squeezed and by +4 meV when stretched, so its dE/d ln V is 0.22 eV and its dE/dP is −21.8 meV per GPa.", "A slope of under 1 eV in the volume is within the method's error, so even its sign is unsure."]}, "run_times": {"this_property": ["r²SCAN+rVV10 relaxation in a fixed cell, 11 runs (60 atoms, 72 k-points): from 31 s (1 step) to 3.0 min (11 steps) on 16 vCPUs (Intel Xeon), summing to 20 min.", "r²SCAN+rVV10 single point with band energies, 3 runs (60 atoms): from 17 s (18 k-points, bands at 65 k-points) to 35 s (3×3×3 k-mesh, bands at 53 k-points) on 16 vCPUs (Intel Xeon), summing to 73 s.", "Together these used 5.7 vCPU-hours."]}}